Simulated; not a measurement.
{"step": "CH3CHCO* + O* → CH2CHCO* + OH*", "face": "Co(0001)", "about": "Part of a network of reactions for the thermal atomic layer deposition of Co on itself. The slab was cut from the crystal at rev-vdW-DF2's lattice (a = 2.478, c = 4.003 Å), and is 6.0 Å thick, with its lowest 50% of atoms held. It's a magnet in rev-vdW-DF2, with up to 1.7 μB on an atom, and the learned potentials that proposed its structures take no spin. In rev-vdW-DF2's tests of this slab with Cl, CO and an adatom, a finer k-mesh than the energies' moved an energy of adsorption by up to 0.02 eV (1.2%), a wider cell (where the site was the same) by 0.01 eV (0.7%), and more held layers by 0.02 eV (0.9%), where the percentages are of those energies' mean size. r²SCAN+rVV10 makes the clean slab a stronger magnet than rev-vdW-DF2 does (1.80 μB an atom against 1.67), and can stand apart on it: counted from CH₄ and H₂, it puts a C atom 0.67 eV higher, against at most 0.13 on the pure metals without spin.", "method": "Plane-wave PAW DFT in our DFT code. rev-vdW-DF2 made the structures and vibrations, from starts that learned potentials proposed, and r²SCAN+rVV10, optB88-vdW and RPBE are single points on those structures. optB88-vdW is close kin to rev-vdW-DF2, so their agreement shows little, and RPBE has no dispersion, so it binds large fragments too weakly. A star marks what is adsorbed. Each fragment is alone in its cell on a clean face, where a film that grows is crowded and rough. Energies are electronic, with no zero-point energy unless they say so. The slab is Co64, with its lowest 32 atoms held, in a cell of 0.85 nm² by 22.5 Å, with a dipole correction. Its k-mesh is 2×2 shifted for structures and 3×3 shifted for energies, which are extrapolated from a Gaussian smearing of 0.2 eV. Each energy had a search for lower electronic states. rev-vdW-DF2's also tested for a magnet, and the other methods have spin only where it found one. Wavenumbers are with the slab held still, so by the reduced mass the stretch of a bond to one of its atoms is too low, by up to about half where that atom is much the lighter. Reactants and products are each at their lowest found, and apart, from runs that aren't among those timed here. Atoms count as bonded within 1.22 times the sum of their covalent radii plus 0.1 Å, and hollows of different stacking aren't told apart.", "search": "The learned potential PET-MAD began 18 scans and 40 guesses with the bonds half made, and refined the lowest, which it also tried at 24 other places. Another learned potential climbed from 32 copies of the lowest tops. DFT tried 4 of the lowest paths, and a lower one may exist. Moves between sites and conformers are taken to be faster than the step. One calculator jumped between all these structures, which is the likely cause of any warning on its trajectory's energy.", "known_errors": ["Against 15 barriers of small molecules on Ru, Rh, Ir and NiAl, derived from measurements (three are those of functionals that match molecular beams, one of them RPBE), the mean absolute error was 0.41 eV (46% of the mean size) in rev-vdW-DF2, 0.50 (55%) in r²SCAN+rVV10, 0.35 (39%) in optB88-vdW and 0.16 (18%) in RPBE. On average rev-vdW-DF2 put the 7 from the gas 0.56 eV (77%) too low, the 5 splittings on the surface 0.29 eV (31%) too low and the 3 recombinations 0.28 eV (22%) too high. In rev-vdW-DF2, 29 differences between them of over 0.2 eV (0.87 on average) were 58% off, and 86% had the right sign. So rev-vdW-DF2 missed our pass mark (0.2 eV and 25%, with differences under 50% off and 85% right in sign). RPBE met it. Trends between faces are barely tested. No measured case had a halogen, a precursor or a large ligand, or was on Mo or a silicide.", "A random 162 steps were searched again on PET-MAD alone, about three times as hard and from another seed. In rev-vdW-DF2 its top was over 0.1 eV lower (about 14% of a typical barrier) in 24, and that much higher in 11. Only 10 of the lower ones were converged saddles that lead to the products, and those were at most 0.5 eV lower.", "As a test of the program alone, VASP made r²SCAN+rVV10 single points on the same structures for 1099 steps of smaller fragments without spin. Its barriers differed from our DFT code's by a mean 0.004 eV (0.6% of their mean size), and by at most 0.03."], "outcome": "The top is a saddle that was converged on DFT's forces, with a negative curvature along its mode. DFT relaxations from its two sides gave the structures before and after it. Those could stop at 0.05 eV/Å, so either may be a shelf and no true minimum.", "top_above_the_reactants_eV": {"rev-vdW-DF2": 1.32, "r²SCAN+rVV10": 1.24, "optB88-vdW": 1.42, "RPBE": 1.53, "range": "0.29 eV, 21% of their mean size (0.18 eV without RPBE)"}, "reaction_energy_eV": {"rev-vdW-DF2": -0.04, "r²SCAN+rVV10": -0.37, "optB88-vdW": 0.06, "RPBE": 0.24, "range": "0.61 eV, 344% of their mean size (0.43 eV without RPBE)", "signs": "differ"}, "rates": {"about": "By transition-state theory, at kT/h over the highest in free energy of the top and the two sides, with no tunnelling, diffusion or count of equivalent paths. Where two fragments meet, a constant is per site, and is to be multiplied by both coverages. The adsorbate's atoms vibrate harmonically on a rigid slab, with imaginary modes and those under 50 cm⁻¹ raised to that, which understates the entropy of what is loosely bound.", "°C": [200, 300, 400], "forward": {"rev-vdW-DF2_zero_point_change_to_the_top_eV": -0.19, "rev-vdW-DF2_prefactor_over_the_top_at_300_°C_per_s": "2.9e+12", "log10_rate_constant_per_s": {"rev-vdW-DF2": [0.4, 2.5, 4.1], "r²SCAN+rVV10": [1.2, 3.2, 4.6], "optB88-vdW": [-0.8, 1.6, 3.3], "RPBE": [-1.9, 0.6, 2.5], "range": [3.1, 2.6, 2.1], "range_without_RPBE": [2.0, 1.6, 1.3]}}, "backward": {"rev-vdW-DF2_zero_point_change_to_the_top_eV": -0.16, "rev-vdW-DF2_prefactor_over_the_top_at_300_°C_per_s": "1.3e+13", "log10_rate_constant_per_s": {"rev-vdW-DF2": [0.3, 2.6, 4.2], "r²SCAN+rVV10": [-2.4, 0.3, 2.3], "optB88-vdW": [0.2, 2.5, 4.1], "RPBE": [1.0, 3.1, 4.7], "range": [3.4, 2.8, 2.4], "range_without_RPBE": [2.7, 2.3, 1.9]}}}, "in_rev-vdW-DF2": {"apart": {"CH3CHCO*": "C to 1 Co; C to 3 Co; O to 1 Co", "O*": "O to 3 Co", "CH2CHCO*": "C to 2 Co; C to 1 Co; C to 3 Co; O to 2 Co", "OH*": "O to 3 Co"}, "along_the_path": {"before": {"eV_against_the_top_on_the_structures_mesh": -1.19, "parting_C1–H4_Å": 1.11, "forming_H4–O9_Å": 2.76, "bonded": "C to 1 Co; C to 3 Co; O to 1 Co; O to 3 Co"}, "top": {"eV_against_the_top_on_the_structures_mesh": 0.0, "parting_C1–H4_Å": 1.5, "forming_H4–O9_Å": 1.27, "bonded": "C to 1 Co; C to 2 Co; C to 3 Co; O to 1 Co; O to 3 Co"}, "after": {"eV_against_the_top_on_the_structures_mesh": -1.23, "parting_C1–H4_Å": 4.27, "forming_H4–O9_Å": 0.97, "bonded": "C to 3 Co (×2); C to 1 Co; O to 1 Co; O to 3 Co"}}, "at_the_top": {"bonds_to_the_slab_Å": {"C1–Co(s)": [2.1], "C5–Co(s)": [2.16, 2.21], "C7–Co(s)": [1.9, 2.1, 2.3], "O8–Co(s)": [2.01], "O9–Co(s)": [1.93, 1.94, 1.97]}, "own_bonds_Å": {"C1–H2": 1.09, "C1–H3": 1.1, "C1–C5": 1.47, "C5–H6": 1.1, "C5–C7": 1.47, "C7–O8": 1.28}, "bader_charge_e": -1.48, "bader_charges_e": {"C1": -0.24, "H2": 0.04, "H3": 0.07, "H4": 0.38, "C5": -0.18, "H6": 0.07, "C7": 0.45, "O8": -1.03, "O9": -1.03}, "work_function_eV": {"clean": 5.21, "with_it": 4.86}, "d_band_centre_of_the_bonded_atoms_when_clean_eV": -1.39, "moment_of_the_cell_μB": {"clean": 106.89, "with_it": 105.1}, "largest_move_of_a_slab_atom_Å": 0.26, "wavenumbers_cm-1": "1523i 115 152 166 238 271 289 309 339 411 441 481 542 572 689 868 887 970 1066 1139 1213 1266 1331 1399 2943 2955 3052", "structure_Å": "C1 0.00 0.00 2.32; H2 -0.93 -0.12 2.90; H3 0.71 0.67 2.83; H4 -0.24 1.27 1.56; C5 0.62 -1.27 1.92; H6 0.22 -2.18 2.41; C7 2.02 -1.33 1.50; O8 2.93 -2.09 2.00; O9 -0.25 2.51 1.28; Co(s) -0.27 -0.22 0.25; Co(s) 0.95 -2.33 0.00; Co(s) 3.51 -2.38 0.10; Co(s) 2.29 -0.18 0.01; Co(s) -0.24 4.07 0.08; Co(s) 1.09 1.93 0.00; Co(s) -1.56 1.92 0.00"}}, "run_times": ["a search for a fragment's poses with the learned potential PET-MAD (72 atoms): 506 s on 16 vCPUs (AMD EPYC).", "a search for a step's saddles with the learned potential PET-MAD (73 atoms): 1,388 s on 16 vCPUs (AMD EPYC).", "rev-vdW-DF2 search for a saddle and its ends in our DFT code, with the learned potential PET-MAD choosing the steps, 2 runs (73 atoms): 1,126 to 3,578 s each on 16 vCPUs (Intel Xeon).", "rev-vdW-DF2 relaxation of a slab in our DFT code (64 atoms): 82 s on 16 vCPUs (Intel Xeon).", "rev-vdW-DF2 single point on a slab in our DFT code, with a search for lower electronic states, 3 runs (64 to 73 atoms): 138 to 294 s each on 16 vCPUs (AMD EPYC, Intel Xeon).", "r²SCAN+rVV10 single point on a slab in our DFT code, with a search for lower electronic states, 2 runs (64 to 73 atoms): 241 to 620 s each on 16 vCPUs (AMD EPYC, Intel Xeon).", "optB88-vdW single point on a slab in our DFT code, with a search for lower electronic states, 2 runs (64 to 73 atoms): 277 to 537 s each on 16 vCPUs (Intel Xeon).", "RPBE single point on a slab in our DFT code, with a search for lower electronic states, 2 runs (64 to 73 atoms): 124 to 444 s each on 16 vCPUs (AMD EPYC, Intel Xeon).", "searches for saddles and their ends with a learned potential, and not DFT (73 atoms): 16 s on one shared H100.", "rev-vdW-DF2 force constants of an adsorbate by finite differences in our DFT code, 2 runs (73 atoms): 677 to 899 s each on 16 vCPUs (AMD EPYC)."]}